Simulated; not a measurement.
{"material": "Ti(0001) on Ta-ended TaN(10−12) (tungsten carbide structure)", "family": "metal films on ceramics with which they would react", "design": {"metal": "Ti(0001)", "substrate": "theta-TaN(10-12):Ta"}, "interface": "Ti(0001) on Ta-ended TaN(10−12) (tungsten carbide structure)", "metal_structure": "hcp", "model": "A clean film on a clean face, at 0 K. It is strained to a common cell with at least six of its atoms to a layer, and never to a smaller one or a multiple of that, even where the two lattices match, so it usually meets the face at many different sites. The work of adhesion is the work to part them, or twice the metal's surface energy if that is less. The contact angle follows from it by the Young–Dupré equation.", "method": "r²SCAN+rVV10 with PAW at 450 eV, in the DFT code. The learned potential PET-MAD searched for the face's reconstruction and the film's placing, and DFT relaxed the lowest that it found, with the ceramic's lower half held and the film's outer layers rigid. There is no dipole correction. Each material's crystal and surface energy, and an insulator's band edges, were calculated once beforehand, and aren't among this design's timed runs.", "check_against_measurements": {"summary": "This method failed its check. On 45 pairs that would react, changes in the work of adhesion were 1.3 J/m² from those of liquid drops, mostly read at second hand, where 0.45 was allowed and predicting none gives 0.94. Under half of the large changes had the right sign. The drops' works were divided by 0.78, for temperature. A real drop lies on the products of its reaction, while this film lies on the unreacted crystal. The angle was not scored, and the height and any barrier are unchecked.", "properties": {}}, "warnings": ["This face's ending names its highest atoms, or an ionic crystal's highest cation, which needn't make up its whole outer plane."], "work_of_adhesion_J_per_m2": 4.15, "work_to_part_J_per_m2": 4.15, "work_to_part_before_sides_relax_J_per_m2": 4.81, "work_to_part_by_PET_MAD_J_per_m2": 4.09, "given_back_as_sides_relax_J_per_m2": {"film": 0.46, "ceramic": 0.2}, "contact_angle_degrees": 43, "metal_surface_energy_J_per_m2": 2.4, "ceramic_surface_energy_mean_of_both_faces_J_per_m2": 3.75, "first_layer_above_highest_ceramic_atom_angstrom": 1.95, "first_layer_to_nearest_ceramic_atom": {"Ti–N": {"least_angstrom": 2.41, "mean_angstrom": 3.37, "film_atoms": 12, "film_atoms_near_the_least": 3, "near_means_within_angstrom": 0.35}, "Ti–Ta": {"least_angstrom": 2.61, "mean_angstrom": 2.79, "film_atoms": 12, "film_atoms_near_the_least": 12, "near_means_within_angstrom": 0.35}}, "in_the_top_angstrom_of_a_cell_of_the_bare_face": "1 Ta and 1 N", "area_angstrom2": 85.5, "film_principal_strains": [-0.0036, -0.0372], "angle_as_laid_between_film_shortest_in_plane_bond_and_face_shortest_repeat_degrees": 30.9, "k_mesh": [4, 2, 1], "crystals": ["TaN is indexed in P-6m2, with a = 2.930 Å, c = 2.880 Å, as DFT relaxed it. It started from the Crystallography Open Database's entry 1538016, which PET-MAD relaxed first."], "structure_relaxed_by_PET_MAD": {"cell_angstrom": [[-5.214, 2.618, 0.0], [-6.573, -13.091, 0.0], [0.0, 0.0, 28.42]], "elements": ["N", "N", "N", "N", "N", "Ta", "Ta", "Ta", "Ta", "Ta", "N", "N", "N", "N", "N", "Ta", "Ta", "Ta", "Ta", "Ta", "N", "N", "N", "N", "N", "Ta", "Ta", "Ta", "Ta", "Ta", "N", "N", "N", "N", "N", "Ta", "Ta", "Ta", "Ta", "Ta", "N", "N", "N", "N", "N", "Ta", "Ta", "Ta", "Ta", "Ta", "N", "N", "N", "N", "N", "Ta", "Ta", "Ta", "Ta", "Ta", "N", "N", "N", "N", "N", "Ta", "Ta", "Ta", "Ta", "Ta", "Ti", "Ti", "Ti", "Ti", "Ti", "Ti", "Ti", "Ti", "Ti", "Ti", "Ti", "Ti", "Ti", "Ti", "Ti", "Ti", "Ti", "Ti", "Ti", "Ti", "Ti", "Ti", "Ti", "Ti", "Ti", "Ti", "Ti", "Ti", "Ti", "Ti", "Ti", "Ti", "Ti", "Ti", "Ti", "Ti", "Ti", "Ti", "Ti", "Ti", "Ti", "Ti", "Ti", "Ti", "Ti", "Ti", "Ti", "Ti"], "positions_angstrom": [[-5.092, -8.918, 5.5], [-3.777, -6.3, 5.5], [-2.462, -3.681, 5.5], [-1.148, -1.063, 5.5], [-6.406, -11.536, 5.5], [-6.61, -9.795, 6.269], [-5.296, -7.176, 6.269], [-3.981, -4.558, 6.269], [-2.666, -1.94, 6.269], [-1.351, 0.678, 6.269], [-7.166, -6.237, 6.782], [-5.852, -3.619, 6.782], [-4.537, -1.0, 6.782], [-3.222, 1.618, 6.782], [-8.481, -8.855, 6.782], [-9.085, -6.913, 7.394], [-7.77, -4.294, 7.394], [-6.456, -1.676, 7.394], [-5.141, 0.942, 7.394], [-10.4, -9.531, 7.394], [-5.872, -8.526, 8.01], [-4.557, -5.908, 8.01], [-3.243, -3.289, 8.01], [-1.928, -0.671, 8.01], [-7.187, -11.144, 8.01], [-7.811, -9.192, 8.775], [-6.497, -6.573, 8.775], [-5.182, -3.955, 8.775], [-3.867, -1.337, 8.775], [-2.552, 1.282, 8.775], [-8.435, -5.6, 9.154], [-7.12, -2.982, 9.154], [-5.805, -0.364, 9.154], [-4.491, 2.255, 9.154], [-9.749, -8.218, 9.154], [-5.165, -8.88, 10.006], [-3.855, -6.259, 10.012], [-2.525, -3.645, 10.024], [-1.215, -1.033, 10.025], [-6.484, -11.498, 10.011], [-7.117, -7.903, 10.457], [-5.803, -5.284, 10.461], [-4.473, -2.665, 10.473], [-3.165, -0.058, 10.472], [-8.431, -10.521, 10.458], [-9.065, -8.564, 11.253], [-7.75, -5.944, 11.255], [-6.439, -3.328, 11.271], [-5.083, -0.725, 11.294], [-3.807, 1.914, 11.269], [-4.49, -7.581, 11.66], [-3.179, -4.964, 11.67], [-1.791, -2.379, 11.732], [-7.121, -12.813, 11.67], [-5.801, -10.202, 11.657], [-6.425, -8.252, 12.543], [-5.184, -5.611, 12.578], [-3.772, -3.004, 12.58], [-2.473, -0.417, 12.588], [-7.798, -10.825, 12.571], [-8.289, -7.312, 12.922], [-7.077, -4.647, 12.798], [-5.704, -2.152, 12.937], [-4.312, 0.63, 12.931], [-9.7, -9.884, 12.794], [-10.243, -7.936, 13.733], [-8.963, -5.369, 13.733], [-7.743, -2.752, 13.748], [-6.129, -0.199, 13.825], [-11.614, -10.471, 13.748], [-4.788, -6.161, 15.645], [-7.473, -4.754, 15.978], [-7.582, -7.645, 15.162], [-7.142, -10.7, 15.624], [-10.055, -6.483, 16.061], [-9.847, -9.467, 15.987], [-9.8, -12.21, 15.08], [-9.56, -14.863, 15.488], [-12.53, -10.917, 16.183], [-11.986, -13.613, 16.376], [-11.802, -16.159, 15.111], [-14.368, -15.009, 16.215], [-5.867, -4.832, 18.123], [-8.649, -3.599, 18.254], [-8.344, -6.389, 18.191], [-8.082, -9.144, 18.013], [-5.854, -7.607, 18.074], [-10.827, -7.977, 18.248], [-10.616, -10.825, 18.232], [-10.181, -13.53, 18.162], [-8.042, -11.9, 18.148], [-13.075, -12.317, 18.391], [-12.791, -15.198, 18.349], [-10.256, -16.279, 18.093], [-5.012, -6.169, 20.607], [-7.619, -4.86, 20.607], [-7.411, -7.696, 20.607], [-7.203, -10.533, 20.607], [-10.018, -6.387, 20.607], [-9.81, -9.224, 20.607], [-9.602, -12.06, 20.607], [-9.394, -14.897, 20.607], [-12.209, -10.751, 20.607], [-12.001, -13.588, 20.607], [-11.793, -16.424, 20.607], [-14.4, -15.115, 20.607], [-5.95, -4.787, 22.92], [-8.557, -3.478, 22.92], [-8.349, -6.314, 22.92], [-8.141, -9.151, 22.92], [-5.742, -7.624, 22.92], [-10.748, -7.842, 22.92], [-10.54, -10.678, 22.92], [-10.332, -13.515, 22.92], [-7.933, -11.988, 22.92], [-12.94, -12.206, 22.92], [-12.732, -15.042, 22.92], [-10.124, -16.351, 22.92]]}, "structure_relaxed_by_DFT": {"cell_angstrom": [[-5.214, 2.618, 0.0], [-6.573, -13.091, 0.0], [0.0, 0.0, 28.42]], "elements": ["N", "N", "N", "N", "N", "Ta", "Ta", "Ta", "Ta", "Ta", "N", "N", "N", "N", "N", "Ta", "Ta", "Ta", "Ta", "Ta", "N", "N", "N", "N", "N", "Ta", "Ta", "Ta", "Ta", "Ta", "N", "N", "N", "N", "N", "Ta", "Ta", "Ta", "Ta", "Ta", "N", "N", "N", "N", "N", "Ta", "Ta", "Ta", "Ta", "Ta", "N", "N", "N", "N", "N", "Ta", "Ta", "Ta", "Ta", "Ta", "N", "N", "N", "N", "N", "Ta", "Ta", "Ta", "Ta", "Ta", "Ti", "Ti", "Ti", "Ti", "Ti", "Ti", "Ti", "Ti", "Ti", "Ti", "Ti", "Ti", "Ti", "Ti", "Ti", "Ti", "Ti", "Ti", "Ti", "Ti", "Ti", "Ti", "Ti", "Ti", "Ti", "Ti", "Ti", "Ti", "Ti", "Ti", "Ti", "Ti", "Ti", "Ti", "Ti", "Ti", "Ti", "Ti", "Ti", "Ti", "Ti", "Ti", "Ti", "Ti", "Ti", "Ti", "Ti", "Ti"], "positions_angstrom": [[-5.092, -8.918, 5.5], [-3.777, -6.3, 5.5], [-2.462, -3.681, 5.5], [-1.148, -1.063, 5.5], [-6.406, -11.536, 5.5], [-6.61, -9.795, 6.269], [-5.296, -7.176, 6.269], [-3.981, -4.558, 6.269], [-2.666, -1.94, 6.269], [-1.351, 0.678, 6.269], [-7.166, -6.237, 6.782], [-5.852, -3.619, 6.782], [-4.537, -1.0, 6.782], [-3.222, 1.618, 6.782], [-8.481, -8.855, 6.782], [-9.085, -6.913, 7.394], [-7.77, -4.294, 7.394], [-6.456, -1.676, 7.394], [-5.141, 0.942, 7.394], [-10.4, -9.531, 7.394], [-5.872, -8.526, 8.01], [-4.557, -5.908, 8.01], [-3.243, -3.289, 8.01], [-1.928, -0.671, 8.01], [-7.187, -11.144, 8.01], [-7.811, -9.192, 8.775], [-6.497, -6.573, 8.775], [-5.182, -3.955, 8.775], [-3.867, -1.337, 8.775], [-2.552, 1.282, 8.775], [-8.435, -5.6, 9.154], [-7.12, -2.982, 9.154], [-5.805, -0.364, 9.154], [-4.491, 2.255, 9.154], [-9.749, -8.218, 9.154], [-5.159, -8.885, 9.992], [-3.855, -6.258, 9.996], [-2.519, -3.649, 10.009], [-1.21, -1.037, 10.012], [-6.486, -11.499, 9.998], [-7.102, -7.91, 10.44], [-5.801, -5.283, 10.448], [-4.47, -2.671, 10.461], [-3.161, -0.054, 10.46], [-8.434, -10.52, 10.45], [-9.058, -8.564, 11.236], [-7.748, -5.952, 11.231], [-6.429, -3.325, 11.249], [-5.08, -0.728, 11.28], [-3.807, 1.91, 11.261], [-4.49, -7.581, 11.65], [-3.185, -4.967, 11.656], [-1.808, -2.377, 11.722], [-7.128, -12.803, 11.663], [-5.803, -10.199, 11.652], [-6.413, -8.253, 12.519], [-5.184, -5.611, 12.561], [-3.772, -3.024, 12.564], [-2.472, -0.409, 12.563], [-7.795, -10.818, 12.561], [-8.288, -7.306, 12.906], [-7.113, -4.639, 12.766], [-5.69, -2.138, 12.947], [-4.332, 0.627, 12.944], [-9.733, -9.865, 12.797], [-10.231, -7.934, 13.692], [-8.952, -5.368, 13.695], [-7.696, -2.773, 13.718], [-6.186, -0.181, 13.781], [-11.638, -10.5, 13.739], [-4.782, -6.052, 15.562], [-7.518, -4.688, 15.971], [-7.538, -7.625, 15.174], [-7.151, -10.687, 15.57], [-10.017, -6.444, 16.026], [-9.878, -9.443, 15.961], [-9.731, -12.165, 15.09], [-9.481, -14.76, 15.595], [-12.363, -10.871, 16.222], [-11.985, -13.535, 16.325], [-11.775, -16.106, 15.158], [-14.32, -14.946, 16.17], [-5.827, -4.828, 18.048], [-8.668, -3.618, 18.193], [-8.318, -6.442, 18.11], [-8.036, -9.159, 17.967], [-5.848, -7.565, 17.995], [-10.849, -8.005, 18.165], [-10.555, -10.839, 18.204], [-10.208, -13.542, 18.177], [-8.056, -11.904, 18.082], [-13.092, -12.334, 18.316], [-12.762, -15.224, 18.245], [-10.263, -16.265, 18.072], [-5.01, -6.162, 20.552], [-7.617, -4.853, 20.552], [-7.409, -7.689, 20.552], [-7.201, -10.526, 20.552], [-10.016, -6.38, 20.552], [-9.808, -9.217, 20.552], [-9.6, -12.053, 20.552], [-9.392, -14.89, 20.552], [-12.207, -10.744, 20.552], [-11.999, -13.58, 20.552], [-11.791, -16.417, 20.552], [-14.398, -15.108, 20.552], [-5.948, -4.78, 22.865], [-8.555, -3.471, 22.865], [-8.347, -6.307, 22.865], [-8.139, -9.144, 22.865], [-5.74, -7.616, 22.865], [-10.747, -7.835, 22.865], [-10.538, -10.671, 22.865], [-10.33, -13.508, 22.865], [-7.931, -11.98, 22.865], [-12.938, -12.198, 22.865], [-12.73, -15.035, 22.865], [-10.122, -16.344, 22.865]]}, "notes_on_the_results": {"warnings": ["By PET-MAD's energies of known phases, these two would react, by 0.44 eV an atom. This is their contact before any new phase has grown."]}, "run_times": ["search of a film's placings with PET-MAD (118 atoms): 72 s on 16 vCPUs (Intel Xeon).", "r²SCAN+rVV10 relaxation of a slab, 5 runs (48 to 118 atoms): 52 to 1,150 s each on 16 vCPUs (AMD EPYC, Intel Xeon)."]}